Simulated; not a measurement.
{"material": "amorphous ZrO₂", "defect": "V in place of Zr", "method": "These results are calculated by density functional theory, in the hybrid HSE06 unless a key names another functional. The film is modelled by 6 periodic cells, with no surface, which were chosen from 12 for a low energy and a wide gap. First the learned potential PET-MAD-S 1.6 quenched them from the melt at about 70 K/ps, with springs to keep hot anions from pairing. r²SCAN then aged each by keeping whichever of over 100 local disturbances lowered it, and r²SCAN+rVV10 relaxed it to zero stress. Plain r²SCAN then relaxed its atoms once more. Each site is a random Zr atom of a cell. The film only relaxes about the defect, and isn't melted or annealed with it, so an impurity that was there during growth may be bonded otherwise. Our plane-wave PAW DFT code relaxed each charge at fixed volume and spin, first in r²SCAN (500 eV) from distorted starts and from the neighbouring charges' structures, and then in HSE06 (450 eV) from the best of those, at Γ. Spin–orbit coupling and zero-point motion are left out. Charged cells have Kumagai and Oba's correction, and vertical levels that of Gake et al., both in our own code, with the film's dielectric constants from perturbation theory in r²SCAN, at Γ in one to three of its cells.", "known_error": "In our tests, mostly on vacancies, H and main-group guests in oxides and nitrides, a site's thermodynamic level in HSE06 moved by 0.05 eV in VASP at the same structures (root mean square), by 0.2 in a cell four times as large, and by 0.2 with 60% more starts, which moved a mean of six sites by 0.1. Most hardly moved, and a few by 1 eV or more. Those starts moved HSE06's vertical levels by 0.4 eV, and formation energies in both HSE06 and r²SCAN by 0.2, apart from two sites in Si₃N₄. Where we compared them, HSE06's gaps of such cells lay from about 1.5 eV under measured ones (SiO₂ and AlN) to about 1 over (Nb₂O₅), so whether a level near an edge is in a real film's gap isn't settled.", "check_against_measurements": "In HSE06, eleven vertical levels in amorphous oxides were 0.9 eV from measured absorption, photoemission and detrapping energies (root mean square), which misses our bar of 0.6, though an absorption also has the attraction that these leave out. The error in a change was 1.2 eV, against 2.1 for predicting none. HSE06's thermodynamic levels in two silicate glasses failed against redox potentials in melts: under 80% of pairs were in order, and changes were worse than predicting none. A melt compensates each charge and these cells don't, and the errors follow the defect's charge, by about 1 eV for each unit.", "definitions": "A level is the Fermi level at which two relaxed charges are equal in energy, whatever barrier lies between them. A vertical level keeps the atoms of its first charge, and has no attraction between electron and hole. Each method's edges are its own highest filled and lowest empty levels of the same cell with nothing added. They can be tail states, and they and the film's own traps can lie on the miscoordinated atoms that a fast quench leaves. U is the level at which a charge gains an electron less that at which it loses one. It is given only at sites where every carrier is on or beside the defect, and the spin on the V changes in both steps with no bond between anions made or broken, so its mean needn't be the difference of the mean levels. A carrier counts as spread if under about half of it lies in a sphere of 15 atoms' volume. So small a cell can't hold a shallow, hydrogen-like state. A state with no unpaired electron is spin-restricted. Each method has its own state of each charge, which is the lowest that it found, except that one with a spread carrier has to be 0.7 eV lower to count, and one with a carrier trapped elsewhere 0.5 eV. Charges that weren't tried can be lower, as the film itself can trap further carriers. A bond is any contact within 0.45 Å of the covalent radii's sum that no third atom bridges at over 80°. Formation energies have the Fermi level at the method's own valence edge, and exchange atoms with bcc V and ω-Zr. They leave out what the glass itself gained, where undoing the defect shows a gain. If the V held all the change, its formal valence would be the charge plus 4. An atom's spin or share is that in its Voronoi cell.", "charges_tried": ["+1", "0", "−1", "−2"], "site": "5 of 6", "place_angstrom": [0.25, 5.83, 4.84], "bonds_of_the_Zr_that_was_there_in_r2scan": "O at 2.00, O at 2.08, O at 2.11, O at 2.14, O at 2.19, O at 2.22, O at 2.44 Å", "the_host_cells_atoms_by_number_of_bonds_in_r2scan": {"O": {"2": 2, "3": 42, "4": 27, "5": 1}, "Zr": {"5": 1, "6": 13, "7": 16, "8": 6}}, "structure_before_relaxing_made_from_the_r2scan_host": {"lattice_angstrom": [[11.204, 0.225, 0.148], [0.222, 10.818, -0.21], [0.147, -0.21, 11.094]], "positions_angstrom": {"O1": [10.89, 10.2, 6.5], "O2": [0.36, 4.47, 8.98], "O3": [2.7, 1.7, 4.26], "O4": [1.97, 10.28, 7.81], "O5": [10.08, 2.82, 10.54], "O6": [5.48, 2.83, 4.78], "O7": [5.04, 0.45, 3.21], "O8": [6.17, 8.89, 4.09], "O9": [1.92, 9.09, 10.5], "O10": [4.14, 3.15, 9.76], "O11": [0.84, 1.11, 2.37], "O12": [7.77, 1.85, 2.73], "O13": [2.63, 1.55, 0.39], "O14": [1.19, 3.8, 0.32], "O15": [4.67, 7.08, 9.78], "O16": [3.24, 2.9, 6.46], "O17": [1.28, 7.68, 4.29], "O18": [2.52, 5.21, 7.84], "O19": [7.47, 0.06, 6.06], "O20": [2.7, 5.44, 1.47], "O21": [10.28, 1.81, 4.56], "O22": [6.87, 7.38, 0.7], "O23": [0.3, 4.13, 6.04], "O24": [10.19, 2.56, 7.76], "O25": [10.8, 9.93, 1.43], "O26": [4.38, 7.54, 1.71], "O27": [7.12, 6.85, 3.22], "O28": [11.03, 7.25, 10.78], "O29": [4.79, 0.23, 5.97], "O30": [9.69, 4.94, 4.52], "O31": [9.7, 10.87, 9.05], "O32": [9.7, 5.46, 0.85], "O33": [10.07, 2.91, 2.05], "O34": [9.14, 7.84, 1.9], "O35": [2.51, 10.11, 5.38], "O36": [2.15, 5.13, 4.26], "O37": [9.0, 8.88, 10.55], "O38": [9.23, 0.97, 0.76], "O39": [6.36, 2.26, 7.9], "O40": [8.51, 8.19, 6.68], "O41": [6.8, 10.05, 9.03], "O42": [8.43, 10.26, 3.4], "O43": [9.81, 7.74, 4.38], "O44": [4.18, 0.34, 8.48], "O45": [7.2, 5.64, 5.64], "O46": [0.42, 6.78, 6.59], "O47": [3.89, 7.79, 4.62], "O48": [4.35, 9.53, 10.66], "O49": [1.83, 1.82, 8.64], "O50": [10.95, 10.18, 3.94], "O51": [1.6, 7.66, 1.62], "O52": [2.91, 10.03, 2.82], "O53": [8.48, 4.42, 7.31], "O54": [7.82, 2.66, 5.45], "O55": [4.72, 5.53, 3.45], "O56": [4.66, 5.13, 5.95], "O57": [5.74, 7.42, 6.9], "O58": [7.32, 7.23, 9.29], "O59": [0.99, 1.46, 6.32], "O60": [2.79, 7.69, 7.61], "O61": [0.53, 0.34, 10.2], "O62": [7.14, 1.96, 10.75], "O63": [0.31, 8.46, 8.47], "O64": [6.81, 9.99, 0.74], "O65": [9.6, 6.25, 8.82], "O66": [7.54, 4.67, 2.09], "O67": [2.15, 6.25, 10.26], "O68": [5.98, 4.94, 8.21], "O69": [3.77, 3.03, 2.38], "O70": [11.19, 6.23, 2.79], "O71": [7.97, 4.44, 10.28], "O72": [5.27, 4.54, 0.44], "Zr73": [6.42, 3.89, 6.37], "Zr74": [3.07, 7.94, 0.08], "Zr75": [6.74, 1.24, 4.27], "Zr76": [5.82, 5.89, 1.76], "Zr77": [6.13, 8.51, 10.31], "Zr78": [9.62, 4.12, 9.04], "Zr79": [8.42, 3.24, 0.89], "Zr80": [3.2, 1.03, 2.34], "Zr81": [0.26, 2.06, 0.53], "Zr82": [7.96, 0.06, 10.62], "Zr83": [11.11, 0.8, 8.26], "Zr84": [11.08, 8.49, 2.81], "Zr85": [0.84, 6.49, 8.65], "Zr86": [8.92, 6.85, 10.73], "Zr87": [10.99, 9.47, 10.43], "Zr88": [6.07, 3.49, 9.68], "Zr89": [9.68, 0.8, 2.75], "Zr90": [4.27, 6.28, 7.85], "Zr91": [3.67, 3.69, 4.51], "Zr92": [6.09, 0.3, 7.6], "Zr93": [0.67, 5.75, 0.69], "Zr94": [7.34, 8.83, 2.36], "Zr95": [0.93, 0.61, 4.47], "Zr96": [1.55, 3.49, 7.53], "Zr97": [9.26, 9.5, 5.44], "Zr98": [7.84, 6.55, 7.5], "Zr99": [3.29, 3.73, 0.51], "Zr100": [2.96, 0.88, 6.88], "Zr101": [2.69, -0.08, 9.9], "Zr102": [9.7, 3.31, 5.79], "Zr103": [1.42, 8.63, 6.53], "Zr104": [9.01, 5.92, 2.86], "Zr105": [5.75, 6.85, 4.9], "Zr106": [2.85, 6.77, 3.14], "Zr107": [4.32, 9.78, 4.24], "V108": [0.25, 5.83, 4.84]}}, "gap_in_hse06_ev": 5.26, "gap_in_r2scan_ev": 4.09, "levels": [{"charges": "+1/0", "above_valence_edge_in_hse06_ev": 1.79, "below_conduction_edge_in_hse06_ev": 3.47, "above_valence_edge_in_r2scan_ev": 1.52}, {"charges": "0/−1", "above_valence_edge_in_hse06_ev": 2.94, "below_conduction_edge_in_hse06_ev": 2.31, "above_valence_edge_in_r2scan_ev": 2.52}, {"charges": "−1/−2", "above_valence_edge_in_hse06_ev": 4.79, "below_conduction_edge_in_hse06_ev": 0.47, "above_valence_edge_in_r2scan_ev": 4.07}], "vertical_levels": [{"from_charge": "+1", "to_charge": "0", "above_valence_edge_in_hse06_ev": 2.77, "below_conduction_edge_in_hse06_ev": 2.49}, {"from_charge": "0", "to_charge": "+1", "above_valence_edge_in_hse06_ev": 0.85, "below_conduction_edge_in_hse06_ev": 4.41}, {"from_charge": "0", "to_charge": "−1", "above_valence_edge_in_hse06_ev": 4.17, "below_conduction_edge_in_hse06_ev": 1.09}, {"from_charge": "−1", "to_charge": "0", "above_valence_edge_in_hse06_ev": 1.77, "below_conduction_edge_in_hse06_ev": 3.49}, {"from_charge": "−2", "to_charge": "−1", "above_valence_edge_in_hse06_ev": 3.48, "below_conduction_edge_in_hse06_ev": 1.78}], "u_by_charge_in_hse06_ev": {"0": 1.15, "−1": 1.85}, "states_in_hse06": [{"charge": "+1", "unpaired_electrons": 0, "lowest_of_the_charges_tried_at_fermi_levels": "below 1.79 eV", "formation_energy_in_r2scan_ev": 2.23, "correction_included_in_hse06_ev": -0.02, "bonds_of_the_added_V": "O at 1.69, O at 1.82, O at 1.86, O at 1.91, O at 2.12, O at 2.15 Å", "unpaired_electrons_tried_in_either_method": [0], "starts": {"HSE06": 1, "r²SCAN": 6}, "largest_force_ev_per_angstrom": 0.026, "relaxed_positions_of_atoms_that_moved_over_0.15_angstrom": {"O2": [0.33, 4.52, 8.77], "O9": [1.93, 8.97, 10.33], "O10": [4.21, 2.98, 9.88], "O18": [2.63, 5.08, 7.93], "O20": [2.56, 5.32, 1.68], "O23": [0.47, 4.06, 5.81], "O30": [9.87, 5.17, 4.7], "O42": [8.39, 10.41, 3.38], "O43": [9.48, 8.0, 4.19], "O46": [0.32, 6.51, 6.33], "O60": [2.64, 7.51, 7.54], "O63": [0.26, 8.25, 8.32], "O67": [2.22, 6.13, 10.38], "O70": [11.19, 6.25, 2.98], "Zr85": [1.06, 6.43, 8.71], "V108": [0.41, 5.66, 4.87]}}, {"charge": "0", "unpaired_electrons": 1, "carriers": "on or beside the defect", "lowest_of_the_charges_tried_at_fermi_levels": "above 1.79 eV and below 2.94 eV", "formation_energy_in_r2scan_ev": 3.75, "bonds_of_the_added_V": "O at 1.75, O at 1.90, O at 1.90, O at 1.97, O at 2.21, O at 2.24 Å", "atoms_with_most_spin": [{"atom": "V108", "spin": 0.98}], "unpaired_electrons_tried_in_either_method": [1], "starts": {"HSE06": 1, "r²SCAN": 7}, "largest_force_ev_per_angstrom": 0.023, "relaxed_positions_of_atoms_that_moved_over_0.15_angstrom": {"O2": [0.34, 4.5, 8.81], "O9": [1.93, 9.0, 10.38], "O10": [4.2, 3.01, 9.87], "O18": [2.62, 5.11, 7.91], "O20": [2.59, 5.36, 1.61], "O23": [0.42, 4.04, 5.88], "O30": [9.83, 5.14, 4.66], "O34": [9.16, 7.76, 1.77], "O42": [8.37, 10.44, 3.39], "O43": [9.42, 8.04, 4.14], "O46": [0.43, 6.56, 6.41], "O60": [2.67, 7.57, 7.56], "O63": [0.27, 8.3, 8.35], "Zr85": [1.01, 6.44, 8.67], "V108": [0.4, 5.67, 4.91]}}, {"charge": "−1", "unpaired_electrons": 2, "carriers": "on or beside the defect", "lowest_of_the_charges_tried_at_fermi_levels": "above 2.94 eV and below 4.79 eV", "formation_energy_in_r2scan_ev": 6.27, "correction_included_in_hse06_ev": 0.17, "bonds_of_the_added_V": "O at 1.94, O at 2.02, O at 2.03, O at 2.07, O at 2.12, O at 2.23 Å", "atoms_with_most_spin": [{"atom": "V108", "spin": 1.84}], "unpaired_electrons_tried_in_either_method": [0, 2], "starts": {"HSE06": 1, "r²SCAN": 11}, "largest_force_ev_per_angstrom": 0.045, "relaxed_positions_of_atoms_that_moved_over_0.15_angstrom": {"O30": [9.78, 5.06, 4.58], "O43": [9.58, 7.94, 4.25]}}, {"charge": "−2", "unpaired_electrons": 3, "carriers": "on or beside the defect", "lowest_of_the_charges_tried_at_fermi_levels": "above 4.79 eV", "formation_energy_in_r2scan_ev": 10.34, "correction_included_in_hse06_ev": 0.5, "bonds_of_the_added_V": "O at 2.00, O at 2.04, O at 2.11, O at 2.14, O at 2.31, O at 2.59 Å", "atoms_with_most_spin": [{"atom": "V108", "spin": 2.64}], "other_minima": [{"uncorrected_energy_over_this_in_hse06_ev": 0.12, "unpaired_electrons": 1, "carriers": "some trapped elsewhere in the film"}], "unpaired_electrons_tried_in_either_method": [1, 3], "starts": {"HSE06": 2, "r²SCAN": 14}, "largest_force_ev_per_angstrom": 0.006, "relaxed_positions_of_atoms_that_moved_over_0.15_angstrom": {"O30": [9.51, 4.85, 4.44], "O43": [9.56, 7.94, 4.24], "O60": [3.0, 7.8, 7.43], "V108": [0.5, 5.86, 4.89]}}]}